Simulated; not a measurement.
{"formula": "CaCoH3", "space_group": "Pm-3m", "property": "magnetic ordering temperature, exchange couplings and magnons", "method": {"name": "r²SCAN linear response, with a classical Monte Carlo", "program": "The DFT code and UppASD 6.0.2", "known_error": "On insulators it came within a fifth of the measured ordering temperature for 10 of 16 in our first test, but within a quarter for only 3 of 11 in a second, where it gave 0.5 to 5 times the measured one."}, "notes": ["The spins are turned slightly, with all the electrons free to relax, and the energy is mapped on E = −Σ J e·e over pairs of unit vectors, so a positive J favours parallel spins.", "The magnons are from linear spin-wave theory without anisotropy.", "The response is on a k-mesh of 216 points, with 112 empty bands and a smearing of 0.05 eV.", "The Curie–Weiss temperature is much rougher than an ordering temperature, and can have the wrong sign where couplings compete.", "A coupling's neighbours are the number of such pairs that an atom of its first site has, on average.", "With the same couplings, quantum spins S would have mean-field and Curie–Weiss temperatures (S + 1)/S times as large as these classical ones.", "The remaining notes are on the crystal's structure and ground state.", "r²SCAN can choose the wrong magnetic order, or give one to a crystal that really has none.", "r²SCAN puts the magnetic metals Cr, Fe and Co too low in energy beside many of their compounds, so this crystal's energy above the hull may be too high."], "caution": "The crystal's structure or ground state is in some doubt; see the notes after the results.", "values": {"neel_temperature_K": 470, "mean_field_temperature_K": 729, "curie_weiss_temperature_K": -1060, "model_keeps_the_order": true, "magnon_bandwidth_meV": 239, "fastest_magnon_speed_km_per_s": 70, "mean_spins_with_what_they_induce_μB": {"Co": 1.63}, "chief_couplings": [{"pair": "Co–Co", "distance_Å": 3.52, "neighbours": 6, "spins": "opposed", "J_meV": -38.9}, {"pair": "Co–Co", "distance_Å": 4.98, "neighbours": 12, "spins": "parallel", "J_meV": -4.1}, {"pair": "Co–Co", "distance_Å": 7.05, "neighbours": 6, "spins": "parallel", "J_meV": 1.1}]}, "structure": {"cell": {"a": 3.523}, "sites": [["Ca", "1a", 0, 0, 0], ["Co", "1b", 0.5, 0.5, 0.5], ["H", "3c", 0, 0.5, 0.5]], "relaxed_in": "r²SCAN", "starting_structure": "a calculated one from the Open Quantum Materials Database"}, "ground_state": {"method": "r²SCAN", "program": "dft", "energy_above_hull_meV_per_atom": 5, "magnetic_order": "antiferromagnetic"}, "notes_on_the_results": {"notes": ["In this calculation it is an insulator.", "All of one atom's couplings add up to: Co +188 meV. In such a sum each counts as positive where it favours this order. The model fades them out between 7 and 14 Å, and each sum is of the faded ones, though the chief couplings are given whole. In the model, parallel spins lie 231 meV per spin above this order, with the structure held.", "In the model this order is stable against every small turn, so no spiral, canting or other order lies lower.", "The remaining notes are on the crystal's structure and ground state.", "Without a U, the gap in r²SCAN of a compound with moments on an open d shell can be several times too narrow."]}, "run_times": {"this_property": ["r²SCAN single point (10 atoms, 6×6×6 k-mesh, spin-polarised, light settings): 6 s on 4 vCPUs (Intel Xeon).", "r²SCAN single point with exchange couplings (10 atoms, 6×6×6 k-mesh, spin-polarised): 2.1 min on 4 vCPUs (Intel Xeon).", "UppASD, classical Heisenberg Monte Carlo temperature scan with the model's ground state and spin waves (2 spins and 250 couplings per cell, supercells of some thousands of spins): 22 s on 16 vCPUs (AMD EPYC).", "Together these used 15 vCPU-minutes."]}}